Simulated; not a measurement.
{"formula": "PuMoB4", "space_group": "Pbam", "property": "surface energy and work function", "of": {"face": "(1 0 0)", "termination": "B (out of PuMoB2), with B at 0.48 Å, PuMoB (out of PuMoB2) at 1.47 Å and B at 2.06 Å beneath it as cut"}, "method": {"name": "r²SCAN on a slab", "program": "dft", "known_error": "In our r²SCAN tests on four faces of Fe and Ni, work functions were 0.25 to 1.0 eV too low, and Fe's mean surface energy matched measurement; other magnets' are untested."}, "notes": ["The slab was started in the crystal's magnetic order, and no other was tried at the face.", "Its f electrons can settle in other orbitals than the crystal's, which isn't checked directly. In our tests that moved a metal's surface energy by about 0.1 J/m², and made an oxide's far too high.", "The surface stress is rough: in our test on one face of a metal, it went from 0.8 to 1.9 N/m with the mesh and the thickness.", "The moments are sizes, for each element's outermost atoms, however deep those lie. Each is within a sphere whose radius is about 0.4 of its atom's shortest bond, so a change in that bond at the face changes the value by that alone.", "The cut isn't flat, but goes round some atoms.", "The slab is bare and stoichiometric. A learned potential (PET-OMat) chose its cut and starting positions, from which r²SCAN relaxed it. A reconstruction may have been missed, and no other thickness was tried.", "The values leave out spin–orbit coupling.", "The remaining notes are on the crystal's structure and ground state.", "A partly filled 5f shell has several states in r²SCAN, and a calculation can end in one that is up to 0.1 eV per atom above the lowest, with another gap and another ranking of the magnetic orders. In our tests, r²SCAN's volumes for metals with moments on plutonium ran from 6% too small to 10% too large.", "The ground state's moments on plutonium are the spins alone, without the orbital moments that spin–orbit coupling brings. The real moments on plutonium, and their order, may be quite different, and in many such metals they vanish.", "DFT can miss strong correlation in the 5f bands of plutonium, so the real states at the Fermi level may be quite different.", "r²SCAN can give a metal moments that are too large, or that the real one lacks, and can choose the wrong order."], "structure": {"cell": {"a": 6.042, "b": 11.661, "c": 3.646}, "sites": [["Pu", "4g", 0.1223, 0.1509, 0], ["Mo", "4g", 0.1311, 0.4158, 0], ["B", "4h", 0.025, 0.6924, 0.5], ["B", "4h", 0.114, 0.5474, 0.5], ["B", "4h", 0.1343, 0.9687, 0.5], ["B", "4h", 0.2137, 0.814, 0.5]], "relaxed_in": "r²SCAN", "starting_structure": "a calculated one from the Materials Project", "slab": {"atoms": 48, "thickness_A": 12.1, "surface_cell": {"a": 3.65, "b": 11.66, "gamma": 90.0}}}, "values": {"surface_energy_J_per_m2": 2.72, "work_function_eV": 4.0, "tensile_surface_stress_averaged_over_directions_N_per_m": 0.8, "outer_atoms_move_out_from_slab_middle_A": {"B": -0.33}, "moment_within_spheres_of_topmost_atoms_μB": {"Pu": 4.56}, "their_moment_within_spheres_in_the_crystal_μB": {"Pu": 4.34}}, "ground_state": {"method": "r²SCAN", "program": "dft", "energy_above_hull_meV_per_atom": 4, "magnetic_order": "antiferromagnetic"}, "notes_on_the_results": {"notes": ["The cut breaks 47.0 Pu–B (2.71 to 2.85 Å), 14.1 Pu–Mo (3.07 to 3.17 Å) and 9.4 B–B (1.78 to 1.82 Å) bonds per nm², for the two new faces together.", "Another cut of this face gives 2.98 J/m²."]}, "run_times": {"this_property": ["The learned potential PET-OMat, first guess at the structure, which DFT may not use (24 atoms): 10 s on 4 vCPUs (AMD EPYC).", "The learned potential PET-OMat, screening and relaxations of candidate slabs, 4 runs: from 43 s (at most 96 atoms, 1 face) to 5.1 min (at most 96 atoms, 12 faces) on 16 vCPUs (AMD EPYC), summing to 8.8 min.", "r²SCAN relaxation in a fixed cell, with its SCF unconverged, 4 runs (spin-polarised, cell with vacuum): from 19 min (48 atoms, 40 k-points) to 3.2 h (120 atoms, 12 k-points) on 16 vCPUs (AMD EPYC), summing to 5.8 h.", "r²SCAN relaxation in a fixed cell, out of memory (120 atoms, 12 k-points, spin-polarised, cell with vacuum): 5 s on 32 vCPUs (AMD EPYC).", "r²SCAN relaxation in a fixed cell (24 atoms, 60 k-points, spin-polarised, cell with vacuum, 6 steps): 7.5 min on 16 vCPUs (AMD EPYC).", "r²SCAN relaxation in a fixed cell, 2 runs (48 atoms, 40 k-points, spin-polarised, cell with vacuum): 36 min (5 steps) and 55 min (6 steps) on 32 vCPUs (AMD EPYC).", "r²SCAN single point, 3 runs (24 atoms, spin-polarised): from 6.9 min (810 k-points) to 11 min (135 k-points, cell with vacuum) on 16 vCPUs (AMD EPYC), summing to 26 min.", "r²SCAN single point, 2 runs (48 atoms, 75 k-points, spin-polarised, cell with vacuum): 27 to 40 min each on 32 vCPUs.", "r²SCAN single point, with its SCF unconverged (48 atoms, 75 k-points, spin-polarised, cell with vacuum): 27 min on 16 vCPUs (AMD EPYC).", "Together these used 195 vCPU-hours.", "These runs were for 4 cuts of its faces together."]}}